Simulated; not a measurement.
{"formula": "SmPO4", "space_group": "P6_422", "property": "orbital make-up of the electronic states", "method": {"name": "r²SCAN, with Löwdin's projections of the states", "program": "our DFT code", "known_error": "In our tests on 61 crystals, our DFT code and VASP agreed within 0.05 eV on a centre and 1 point on a share nine times in ten, but another choice of orbitals often changes a share by 10 to 60% of itself, and typically moves a centre by 0.1 eV, or by 0.3 for an early metal's d and 0.7 for a metal's p."}, "notes": ["Our DFT code projects the states on free atoms' orbitals, made orthogonal by Löwdin's method, and our own script averages over energy, so counts and shares are approximate.", "A shell's centre is the mean energy of the middle 80% of its filled states, over all its element's atoms, and its marks are the means around their 10% and 90% points. Its count includes its share of the bonds, so a formally empty shell has one too.", "What a shell has below the lowest energy that is counted, as in the 2s bands of N, O and F, is left out, so its count can be short.", "Energies are from the valence-band top, and states are counted down to −12 eV. A shell may have gaps between its marks, so its centre is a mean and needn't be a level. Weight in a distant band can pull a mark far out, and the centre too.", "The shares of the highest filled and the lowest empty state are means over any states that are degenerate with them. Those within 0.3 eV can differ, since a flatter band nearby can outweigh that state.", "The d shell of Sm is wide enough to take in part of the neighbours' states, so its weight in the filled states can be too high.", "The remaining notes are on the crystal's structure and ground state.", "A real form can lie above another if it is made at high pressure or temperature. DFT can also misrank two forms, as r²SCAN puts rutile above anatase, and hcp Co above bcc.", "Sm is calculated as trivalent, with its 4f electrons held in the core, so their moment and levels are left out. Its PAW file is pslibrary's, regenerated with an added f projector that was set by agreement with VASP.", "Sm's empty 4f level may really lie below the conduction band, and narrow the gap.", "The gap in r²SCAN is usually too narrow, unless a real 4f level lies inside it."], "caution": "Some of these results are doubtful; see the notes after them.", "values": {"filled_shells": {"Sm 5d": {"electrons_per_atom": 1.1, "centre_eV": -3.09, "lower_mark_eV": -5.9, "upper_mark_eV": -0.9}, "P 3p": {"electrons_per_atom": 1.0, "centre_eV": -4.76, "lower_mark_eV": -5.4, "upper_mark_eV": -3.2}, "O 2p": {"electrons_per_atom": 5.0, "centre_eV": -2.45, "lower_mark_eV": -5.6, "upper_mark_eV": -0.5}}, "shares_within_0.3_eV_of_the_valence_band_top_percent": {"O 2p": 97, "Sm 5d": 1, "the rest": 1}, "shares_within_0.3_eV_of_the_conduction_band_bottom_percent": {"Sm 5d": 39, "O 2p": 5, "the rest": 55}, "shares_of_the_highest_filled_state_percent": {"O 2p": 99, "Sm 5d": 1, "the rest": 1}, "shares_of_the_lowest_empty_state_percent": {"Sm 5d": 26, "O 2p": 3, "the rest": 71}}, "structure": {"cell": {"a": 7.033, "c": 6.299}, "sites": [["Sm", "3c", 0.5, 0, 0], ["P", "3d", 0.5, 0, 0.5], ["O", "12k", 0.1382, 0.4454, 0.6832]], "relaxed_in": "r²SCAN", "starting_structure": "a measured one from the Crystallography Open Database"}, "ground_state": {"method": "r²SCAN", "program": "our DFT code", "energy_above_hull_meV_per_atom": 28, "magnetic_order_without_4f_moments": "none"}, "notes_on_the_results": {"notes": ["The rest of the states lies in shells that aren't named, such as most elements' outer s, or in no orbital, as between the atoms. At the conduction-band bottom it is so large that the named shells are a poor description. Most metals' empty p shells aren't projected on, so their neighbours' counts and shares take in part of that weight.", "The remaining notes are on the crystal's structure and ground state.", "The crystal's relaxation began in space group P3_121 with 18 atoms in the primitive cell, and ended within 0.03 Å of the higher symmetry of space group P6_422.", "The crystal lies 28 meV per atom above another structure of this formula, a measured one (COD 9001651) in space group P2_1/c."]}, "run_times": {"this_property": ["Our DFT code, r²SCAN single point with density of states (18 atoms, 4×4×4 k-mesh, 9×9×9 k-mesh for the density of states): 27 s on 16 vCPUs (AMD EPYC)."]}}